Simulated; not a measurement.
{"formula": "TaRh5In4", "space_group": "P4/mmm", "property": "electric field gradients and quadrupole couplings", "method": {"name": "r²SCAN", "program": "dft", "known_error": "In our tests on 74 crystals, 83 quadrupole couplings of various elements lay typically 10% from the measured ones, and within 25% four times in five, though small ones can be far off."}, "notes": ["The gradients are for atoms at rest. Vzz is the tensor's principal value of largest size. A coupling is the size of eQVzz/h, for the isotope's tabulated quadrupole moment Q (Stone, IAEA, INDC(NDS)-0833, 2021). A site's number counts its element's sites in the structure's order.", "Spin–orbit coupling is left out, which can move the gradients at and beside Ta and In. In our tests it moved some heavy elements' by next to nothing, and Bi's in Bi₂Se₃ by over half."], "caution": "Some of these results are doubtful; see the notes after them.", "structure": {"cell": {"a": 3.061, "c": 17.462}, "sites": [["Ta", "1a", 0, 0, 0], ["Rh", "1d", 0.5, 0.5, 0.5], ["Rh", "2h", 0.5, 0.5, 0.0952], ["Rh", "2h", 0.5, 0.5, 0.3016], ["In", "2g", 0, 0, 0.2019], ["In", "2g", 0, 0, 0.401]], "relaxed_in": "r²SCAN", "starting_structure": "a calculated one from the Alexandria database"}, "values": {"sites": {"Ta": {"Vzz_1e21_V_per_m2": 7.98, "asymmetry": 0.0, "isotope": "181Ta", "quadrupole_coupling_size_MHz": 611, "highest_NQR_line_MHz": 131}, "Rh1": {"Vzz_1e21_V_per_m2": 4.25, "asymmetry": 0.0}, "Rh2": {"Vzz_1e21_V_per_m2": -3.27, "asymmetry": 0.0}, "Rh3": {"Vzz_1e21_V_per_m2": 3.15, "asymmetry": 0.0}, "In1": {"Vzz_1e21_V_per_m2": -4.22, "asymmetry": 0.0, "Vzz_axis": "along c", "isotope": "115In", "quadrupole_coupling_size_MHz": 78.8, "highest_NQR_line_MHz": 13.1}, "In2": {"Vzz_1e21_V_per_m2": -2.58, "asymmetry": 0.0, "Vzz_axis": "along c", "isotope": "115In", "quadrupole_coupling_size_MHz": 48.2, "highest_NQR_line_MHz": 8.03}}}, "ground_state": {"method": "r²SCAN", "program": "dft", "energy_above_hull_meV_per_atom": 29, "magnetic_order": "none"}, "notes_on_the_results": {"notes": ["By Löwdin's projections, In1's p orbital along the axis of Vzz holds 0.79 electrons, and the two across it 0.69 each on average; In2's p orbital along the axis of Vzz holds 0.72 electrons, and the two across it 0.69 each on average. These counts move charge from anions to cations, so they compare only between sites with like neighbours, and to about 0.03 electron. In our tests an imbalance of under 0.2 electron followed the gradient poorly.", "At Ta, Rh1, Rh2 and Rh3, a coarser mesh of k-points may change the gradient by up to a quarter, or by 0.04 × 10²¹ V/m² where it is small."]}, "run_times": {"this_property": ["r²SCAN single point with electric field gradients (10 atoms, 2,352 k-points): 19 s on 16 vCPUs (Intel Xeon).", "r²SCAN single point with electric field gradients (10 atoms, 1,156 k-points): 43 s on 4 vCPUs (Intel Xeon).", "r²SCAN single point (10 atoms, 512 k-points): 19 s on 4 vCPUs (AMD EPYC).", "Together these used 9.2 vCPU-minutes."]}}